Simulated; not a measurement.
{"formula": "Hf6MnIr5", "space_group": "Immm", "property": "Mössbauer parameters", "of": {"nucleus": "193Ir"}, "method": {"name": "r²SCAN", "program": "dft", "known_error": "These runs use's own PAW data, which differ from the ground state's."}, "notes": ["Spin–orbit coupling is left out, which can move the gradients at and beside Hf and Ir. In our tests it moved some heavy elements' by next to nothing, and Bi's in Bi₂Se₃ by over half."], "caution": "Some of these results are doubtful; see the notes after them.", "structure": {"cell": {"a": 4.596, "b": 6.392, "c": 14.056}, "sites": [["Hf", "4g", 0, 0.2502, 0], ["Hf", "8l", 0, 0.2477, 0.337], ["Mn", "2b", 0, 0.5, 0.5], ["Ir", "2c", 0.5, 0.5, 0], ["Ir", "4i", 0, 0, 0.1583], ["Ir", "4j", 0.5, 0, 0.318]], "relaxed_in": "r²SCAN", "starting_structure": "a calculated one from the Alexandria database"}, "values": {"sites": {"Ir1": {"isomer_shift_mm_per_s": 2.02, "quadrupole_splitting_mm_per_s": -2.81, "Vzz_1e21_V_per_m2": -18.1, "asymmetry": 0.2, "Vzz_axis": "along b"}, "Ir2": {"isomer_shift_mm_per_s": 1.22, "quadrupole_splitting_mm_per_s": 0.68, "Vzz_1e21_V_per_m2": 4.29, "asymmetry": 0.42, "Vzz_axis": "along b"}, "Ir3": {"isomer_shift_mm_per_s": 1.46, "quadrupole_splitting_mm_per_s": -0.68, "Vzz_1e21_V_per_m2": -4.1, "asymmetry": 0.67, "Vzz_axis": "along a"}}, "mean_isomer_shift_mm_per_s": 1.48}, "ground_state": {"method": "r²SCAN", "program": "dft", "energy_above_hull_meV_per_atom": 85, "magnetic_order": "none"}, "notes_on_the_results": {"notes": ["The parameters are for atoms at rest. Velocities are for the γ ray of 73 keV. The splitting has the sign of eQVzz, for the ground level's tabulated quadrupole moment Q of +751 mb (Stone, IAEA, INDC(NDS)-0833, 2021). A site's number counts its element's sites in the structure's order.", "At Ir2, a coarser mesh of k-points changes the quadrupole splitting by 0.07 mm/s.", "At Ir3, a coarser mesh of k-points changes the quadrupole splitting by 0.07 mm/s.", "By Löwdin's projections in the DFT code, Ir1's d orbitals hold 8.02 electrons, and dxy + dx²−y² − (dxz + dyz)/2 − dz² is +0.13, with z along the axis of Vzz; Ir2's d orbitals hold 7.96 electrons, and dxy + dx²−y² − (dxz + dyz)/2 − dz² is −0.05, with z along the axis of Vzz; Ir3's d orbitals hold 8.02 electrons, and dxy + dx²−y² − (dxz + dyz)/2 − dz² is −0.01, with z along the axis of Vzz. These counts move charge from anions to cations, so they compare only between sites with like neighbours, and to about 0.03 electron. A positive imbalance makes Vzz more positive, but uneven p orbitals, which aren't counted, often outweigh it.", "The isomer shift is against Ir metal, from the density at the nucleus by a straight line that is fitted to the measured shifts of 7 sites. So few sites make the known error itself unsure, and five of them are complex ions, which we calculated in salts of our own choice."]}, "run_times": {"this_property": ["r²SCAN single point with electric field gradients (12 atoms, 960 k-points): 4.3 min on 4 vCPUs (Intel Xeon).", "r²SCAN single point with electric field gradients on a coarser k-mesh as a check (12 atoms, 480 k-points): 31 s on 4 vCPUs (AMD EPYC).", "r²SCAN single point (12 atoms, 480 k-points): 40 s on 16 vCPUs (Intel Xeon).", "Together these used 30 vCPU-minutes."]}}